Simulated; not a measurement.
{"formula": "C15H20O2", "space_group": "Cc", "property": "point defect", "of": {"defect": "H vacancy", "site_is_one_of": [["H", "4a", -0.0137, 0.1412, 0.6851], ["H", "4a", 0.0169, 0.1579, 0.1268], ["H", "4a", 0.001, 0.2931, 0.5543], ["H", "4a", 0.0303, 0.2182, 0.7715], ["H", "4a", 0.11, 0.0572, 0.0447], ["H", "4a", 0.1113, 0.4649, 0.1856], ["H", "4a", 0.1463, 0.1524, 0.8918], ["H", "4a", 0.1452, 0.0443, 0.3977], ["H", "4a", 0.151, 0.4224, 0.7209], ["H", "4a", 0.1676, 0.1824, 0.3278], ["H", "4a", 0.1642, 0.3372, 0.5102], ["H", "4a", 0.2002, 0.3107, 0.1037], ["H", "4a", 0.1953, 0.4197, 0.0538], ["H", "4a", 0.2215, 0.201, 0.1503], ["H", "4a", 0.4037, 0.4643, 0.3754], ["H", "4a", 0.4244, 0.4783, 0.5851], ["H", "4a", 0.438, 0.087, 0.0483], ["H", "4a", 0.4737, 0.0438, 0.4722], ["H", "4a", 0.4689, 0.1203, 0.2474], ["H", "4a", 0.4802, 0.4185, 0.9592]]}, "method": {"name": "r²SCAN+rVV10 supercell at one k-point, searched from several starting structures in PBEsol, corrected for its size, and set against HSE06's band edges", "program": "VASP 6.6.1, with our DFT code for the band edges and the permittivity, and pydefect 0.10.1 for the correction"}, "notes": ["Only the nearest neighbours are listed, so longer bonds may be left out.", "The remaining notes are on the crystal's structure and ground state.", "In a crystal of molecules, the gap in r²SCAN+rVV10 was typically 35 to 45% narrower than by G₀W₀ in our tests."], "caution": "Some of these results are doubtful; see the notes after them.", "values": {"stable_charges": null, "transition_levels": null, "formation_energy_with_fermi_level_at_valence_band_top_eV": null, "formation_energy_with_fermi_level_in_mid_gap_eV": null}, "structure": {"cell": {"a": 7.73, "b": 21.056, "c": 8.584, "beta": 111.99}, "sites": [["C", "4a", 0, 0.0215, 0], ["C", "4a", 0.005, 0.2584, 0.1763], ["C", "4a", 0.0368, 0.3894, 0.659], ["C", "4a", 0.072, 0.4313, 0.081], ["C", "4a", 0.0755, 0.3135, 0.1327], ["C", "4a", 0.084, 0.0431, 0.4942], ["C", "4a", 0.095, 0.1727, 0.7654], ["C", "4a", 0.1079, 0.1967, 0.1956], ["C", "4a", 0.1102, 0.3289, 0.6101], ["C", "4a", 0.2362, 0.0616, 0.6565], ["C", "4a", 0.2536, 0.179, 0.7056], ["C", "4a", 0.2635, 0.2971, 0.7521], ["C", "4a", 0.3283, 0.1247, 0.6606], ["C", "4a", 0.3412, 0.2373, 0.7091], ["C", "4a", 0.4896, 0.1277, 0.6235], ["H", "4a", -0.0137, 0.1412, 0.6851], ["H", "4a", 0.0169, 0.1579, 0.1268], ["H", "4a", 0.001, 0.2931, 0.5543], ["H", "4a", 0.0303, 0.2182, 0.7715], ["H", "4a", 0.11, 0.0572, 0.0447], ["H", "4a", 0.1113, 0.4649, 0.1856], ["H", "4a", 0.1463, 0.1524, 0.8918], ["H", "4a", 0.1452, 0.0443, 0.3977], ["H", "4a", 0.151, 0.4224, 0.7209], ["H", "4a", 0.1676, 0.1824, 0.3278], ["H", "4a", 0.1642, 0.3372, 0.5102], ["H", "4a", 0.2002, 0.3107, 0.1037], ["H", "4a", 0.1953, 0.4197, 0.0538], ["H", "4a", 0.2215, 0.201, 0.1503], ["H", "4a", 0.4037, 0.4643, 0.3754], ["H", "4a", 0.4244, 0.4783, 0.5851], ["H", "4a", 0.438, 0.087, 0.0483], ["H", "4a", 0.4737, 0.0438, 0.4722], ["H", "4a", 0.4689, 0.1203, 0.2474], ["H", "4a", 0.4802, 0.4185, 0.9592], ["O", "4a", 0.2866, 0.0274, 0.78], ["O", "4a", 0.3268, 0.3188, 0.894]], "relaxed_in": "r²SCAN+rVV10", "starting_structure": "a measured one from the Crystallography Open Database"}, "ground_state": {"method": "r²SCAN+rVV10", "program": "our DFT code", "energy_above_hull_meV_per_atom": 126, "magnetic_order": "none"}, "notes_on_the_results": {"notes": ["Charges from +3 to −1 were calculated, in a supercell of 148 atoms whose images lie 9.2 Å apart. There, at one mean-value k-point, away from Γ, VASP relaxed eight defect structures with PBEsol, and then, with r²SCAN+rVV10, the best at each charge that the defect held. A relaxation stops, often at its first step in the second functional, once it is predicted to gain under 4 meV more in the first or 8 meV in the second, and that gain is counted. One that runs out of steps may have up to 50 meV left. The size correction (after Kumagai and Oba) uses a static permittivity of 2.6 to 3.2 by axis. Of the 20 sites that H has, only three were calculated.", "The band edges are HSE06's, by our DFT code, 5.0 eV apart. Aligned by the mean electrostatic potential, HSE06's valence-band top lies 0.57 eV below r²SCAN+rVV10's, and its conduction-band bottom 0.56 eV above r²SCAN+rVV10's, whose gap is 3.90 eV with the supercell's settings. Unless it is said below, a deep level stays put while those edges move, so its depth changes by that edge's shift.", "The defect's levels aren't settled, since at a charge of +3 and +1 the whole cell rearranged. Started from the same rearrangement, the perfect supercell gains nothing that matters in PBEsol, so the rearrangement is the defect's own, and reaches too far for this cell.", "The study goes on without counting those runs of the defect, so none of the numbers below is settled. That leaves no calculated state at a charge of +3 and +1, though one there may be stable. It may lie far lower, so any formation energy below may be far too high, and any charge beyond those that were calculated is a guess. As the Fermi level rises through the gap, the defect's charge goes from 0 to −1. (0/−1) lies 3.67 eV above the valence-band top and 1.36 eV below the conduction-band bottom.", "At a charge of 0, with one unpaired electron and 68% of the atoms' spin on one C, its nearest C (at first 1.08 Å away) moves by under 0.05 Å on average. At a charge of −1, one H atom nearby moves 1.0 Å, to lie between two empty sites, and then has 1 C at 1.10 Å, while 6 other H atoms move 0.5 to 0.9 Å.", "Formation energy, not settled: 2.32 eV with the Fermi level in mid-gap (2.32 eV at the valence-band top and 0.96 eV at the conduction-band bottom), with a chemical potential, counted from the element at 0 K, of −0.32 eV for H, in equilibrium with elemental C and solid CH₄ from the Materials Project. By these energies the crystal can't form from H₂ and O₂ at 1000 K and 1 bar (−0.71 eV for H and −1.10 eV for O), so, of the growths that its competing phases allow, the one that needs the least of those gases is taken, whether or not it is the best. These energies put the crystal 126 meV per atom above its competing phases of other formulas, so it is taken as level with them, which narrows the chemical potentials' range or fixes them.", "At a charge of −1 the defect can capture a hole from the valence-band top, which frees 3.67 eV. Its luminescence isn't settled, since its levels aren't, so these numbers are only for information. The atoms then move, by 3.0 amu^½ Å in mass-weighted distance, and give 0.52 eV to phonons, so the emission peaks at 3.15 eV. Of that relaxation, 0.08 eV is the correction for the cell's size, mostly for the ions' polarisation beyond it. The motion and its forces are only those within the cell. By the forces that set off that motion, the phonons' mean energy is 104 meV, and so the Huang–Rhys factor is 5.0. That makes the band 0.55 eV wide at half its height in the cold, and 0.56 eV at 300 K. The two states' parabolas cross 4.8 eV up, which is the classical barrier to capture without light. Any error in HSE06's gap passes into these energies.", "At a charge of +3 and +1 at least one starting structure didn't settle, or rearranged the whole cell, and is left out. It didn't settle on every site, so a lower one may have been missed.", "These further numbers aren't settled. A state at a charge of +1 isn't counted, since the whole cell rearranged. If it is counted, then by r²SCAN+rVV10's own states, at +1, 0 and −1, (+1/0) lies 1.55 eV above the valence-band top.", "The remaining notes are on the crystal's structure and ground state.", "Its volume ends 6% smaller than in the measured structure from which it began. The calculation leaves out thermal and zero-point expansion."], "on_the_method": {"known_error": "This sort of defect wasn't checked systematically, but donors' levels deeper than 0.1 eV were 0.4 eV from measured ones on average, and anion vacancies' 0.6 eV; formation energies were 0.5 eV off for Schottky and Frenkel pairs, nearly all in halides, and a like calculation of neutral oxygen vacancies was 0.8 eV off."}}, "run_times": {"this_property": ["Our DFT code, r²SCAN single point, 2 runs (74 atoms): 14 s (20 k-points) and 14 s (60 k-points) on 16 vCPUs.", "Our DFT code, r²SCAN single point with band energies, 4 runs (74 atoms): from 15 s (40 k-points, bands at 4 k-points) to 54 s (20 k-points, bands at 49 k-points) on 16 vCPUs, summing to 2.3 min.", "Our DFT code, HSE06 single point with band energies (74 atoms, 12 k-points, bands at 2 k-points): 3.2 min on 32 vCPUs (Intel Xeon).", "Our DFT code, r²SCAN DFPT Γ-point phonons, permittivity and Born charges with their ground state (74 atoms, 20 k-points, further k-points of its own for the field's response): 4.4 min on 16 vCPUs (Intel Xeon).", "pydefect, finite-size charge corrections, 11 runs: 2 to 5 s each on 4 vCPUs, summing to 34 s.", "Its runs, timed or not, include those on the perfect crystal, and any on an element, but not those behind its hull of competing phases."]}}